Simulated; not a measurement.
{"formula": "Y4SeS3", "space_group": "P6_3/mmc", "property": "Bader charges", "method": {"name": "r²SCAN, with Bader's analysis of the density", "program": "our DFT code", "known_error": "In our tests on over 100 crystals, our DFT code's and VASP's mean charges of an element differed by 0.01 e in the median, and by about 0.3 e at most, in perchlorates, where our DFT code's match a calculation with all the electrons."}, "notes": ["Sites are numbered by element in the order of the structure's list, and are given only where an element's atoms differ by 0.05 e or more.", "A Bader charge is not an oxidation state: in a salt it's usually smaller, and in an alloy it also counts how the atoms share the space.", "Our own script averages the atoms' charges, and gives any maximum of the density on a bond between two like atoms of a non-metal or metalloid to those atoms.", "Electrons between the atoms, as in an electride, count as an atom's unless the density has a maximum there."], "values": {"mean_charges_e": {"Y": 1.71, "Se": -1.53, "S": -1.76}, "charges_of_unlike_sites_e": {"S1": -1.64, "S2": -1.82}, "mean_basin_volumes_Å3": {"Y": 15.5, "Se": 31.6, "S": 27.1}}, "structure": {"cell": {"a": 3.913, "c": 26.396}, "sites": [["Y", "4e", 0, 0, 0.1785], ["Y", "4f", "1/3", "2/3", 0.0637], ["Se", "2c", "1/3", "2/3", 0.25], ["S", "2a", 0, 0, 0], ["S", "4f", "1/3", "2/3", 0.6211]], "relaxed_in": "r²SCAN", "starting_structure": "a calculated one from the Alexandria database"}, "ground_state": {"method": "r²SCAN", "program": "our DFT code", "energy_above_hull_meV_per_atom": 0, "magnetic_order": "none"}, "run_times": {"this_property": ["Our DFT code, r²SCAN single point with Bader charges (16 atoms, 338 k-points): 44 s on 4 vCPUs (AMD EPYC)."]}}